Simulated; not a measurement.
{"formula": "Cu3SbSe4", "space_group": "I-42m", "property": "the elastic constants, and the bulk, shear and Young's moduli", "method": {"name": "small strains, starting from the crystal as relaxed in vdW-DF2", "program": "VASP 6.6.1", "run_in": "vdW-DF2", "as_run": ["VASP strained the relaxed crystal, in vdW-DF2."], "in_general": "The cell is strained slightly along each independent direction, its atoms are relaxed, and the elastic constants are read from the stresses, in the ground state's own method and magnetic order. The moduli are Hill's means for a dense polycrystal at 0 K. They say how a perfect crystal gives at first, and nothing of when it yields or breaks. Our DFT code, VASP or ABINIT gives the forces and stresses, and our own scripts fit the constants to them. Outside our DFT code they also relax the atoms, and they correct VASP's stress for its cutoff."}, "notes": ["VASP strained the relaxed crystal, in vdW-DF2."], "structure": {"cell": {"a": 5.933, "c": 11.812}, "sites": [["Cu", "2a", 0, 0, 0], ["Cu", "4d", 0, 0.5, 0.25], ["Sb", "2b", 0, 0, 0.5], ["Se", "8i", 0.2325, 0.2325, 0.1339]], "relaxed_in": "vdW-DF2", "starting_structure": "a measured one from the Crystallography Open Database"}, "values": {"bulk_modulus_in_GPa": 46, "shear_modulus_in_GPa": 16, "Young's_modulus_in_GPa": 42}, "notes_on_the_results": {"notes": ["Elastic constants in GPa (atoms relaxed under strains of about 2%, x along a and y in the plane of a and b): C₁₁ = 60.3, C₁₂ = 39.2, C₁₃ = 38.9, C₃₃ = 59.2, C₄₄ = 20.9, C₆₆ = 19.2.", "A polycrystal, by Hill's mean: bulk modulus 46.0 GPa, shear modulus 15.6 GPa, Young's modulus 42.0 GPa, Poisson's ratio 0.35."]}, "run_times": {"this_calculation": ["The learned potential PET-OMat, finite-difference Hessian to precondition DFT's relaxation, 4 runs (8 atoms): 7 to 8 s each on 4 vCPUs (Intel Xeon), summing to 31 s.", "VASP, vdW-DF2 relaxation in a fixed cell for the elastic constants, 4 runs (8 atoms, 12×12×12 k-mesh): from 22 min (4 steps) to 82 min (5 steps) on 16 vCPUs (AMD EPYC), summing to 3.6 h.", "Together these used 58 vCPU-hours."]}}